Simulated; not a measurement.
{"material": "amorphous SiO₂/largely crystalline HfO₂ with an oxide layer of 50% Bi and 50% Ca", "family": "dipole layers between amorphous silica and largely crystalline hafnia", "design": {"dopant": "Ca", "codopant": "Bi", "share": 50}, "added_cations_1e14_per_cm2": {"Bi": 3.63, "Ca": 3.63}, "method": "Learned potentials made this structure. NEP89 quenched the two films, and PET-MAD relaxed them, and then, with every mass set to 25 u, melted the middle of the stack at 5000 K, held it at 3200 K for 4.5 ps, cooled it to 1400 K in 9 ps and then to 100 K, and relaxed it. r²SCAN at 500 eV (PAW, Γ point, dipole correction) then relaxed it for up to 12 steps, towards 0.12 eV/Å. Atoms tagged 0 stayed where the potentials put them, and those tagged 2 moved as one body. The undoped stacks' and crystalline oxides' values were calculated beforehand in the DFT code, with the same PAW files. A threshold shift is the vacuum step of a blank, which is the same stack with a layer of HfO₂, less this stack's.", "check_against_measurements": "This method missed its check: for six elements, differences between mean shifts were 0.32 V off, where 0.25 was allowed and predicting no change gives 0.44. That supports a large change's direction, and not its size. The other quantities are unchecked. No measured shift was compared for Bi. No measured shift was compared for Ca.", "limits": "There is no silicon channel, gate metal or fixed charge, and the layer was put at the interface by hand. The potentials have no explicit long-range electrostatics. PET-MAD's energies favour large dipoles more than r²SCAN's do, so it probably exaggerates differences between layers. The slab's free faces can set its gap. The melt's height is fixed by an assumed volume for each oxide, which the added thickness mostly repeats.", "note": "This is one small glass. Its step scatters from glass to glass by 0.6 to 1.2 V, depending on the layer, so only the mean of many is a prediction. A state's shares are as the DFT code divides it among the atoms, and another division would give other shares.", "zero_of_the_shifts": "The blank only adds HfO₂ to HfO₂, which should shift nothing, yet its vacuum step lies 0.26 ± 0.05 V from that of the stack with no layer, for an unknown cause. So the zero of these shifts is unsure by about that much, and those from the blank were mostly more negative than the measured ones.", "threshold_shift_of_all_cells_V": {"mean": -0.897, "standard_error": 0.081, "cells": 127, "mean_from_the_stack_with_no_layer": -0.626}, "r2SCAN": {"vacuum_step_hafnia_less_silica_eV": -0.664, "slab_gap_eV": 3.393, "highest_filled_state_shares": {"O": 0.95, "Si": 0.0, "Hf": 0.04, "Bi": 0.01, "Ca": 0.0}, "lowest_empty_state_shares": {"O": 0.43, "Si": 0.01, "Hf": 0.04, "Bi": 0.51, "Ca": 0.01}, "threshold_shift_V": -0.343, "largest_force_left_eV_per_angstrom": 0.046, "dopants": {"Bi": {"effective_coordination_number": 3.44, "oxygen_bond_angstrom": 2.172, "share_of_its_oxygens_on_Si": 0.55, "share_of_its_oxygens_on_Hf": 0.36}, "Ca": {"effective_coordination_number": 4.85, "oxygen_bond_angstrom": 2.373, "share_of_its_oxygens_on_Si": 0.56, "share_of_its_oxygens_on_Hf": 0.56}}, "Si_O_Si_bridges": 40, "oxygens_on_one_Si": 16, "O_O_bonds": 0}, "structure_from_the_learned_potentials": {"cell_angstrom": [10.5, 10.5, 29.0], "elements": "O Si O Si O O O O O O Si O Si O O O O Si O Si O O O Si O O Si O O O O Si Si Si O O Si O Si O O O O O O O Si Si Si O Si O Si Si O Si O O O O Si O Si Si O O O O O O Si O O Hf O O Hf Hf Hf Hf O Hf O O Hf O Hf Hf Hf Hf O Hf O O O Hf O O Hf Hf O O O O O O O O O O O Hf Hf O O O O O Hf O Hf Hf O Hf Hf O O O Hf O O O O O O O Hf O O O O O O O O Bi Bi Ca Ca Bi O O O O Ca O O Ca O O O Bi", "tags": "011100111010010010100100011001100000111000110001110100000111101111111011211212222112122221111221122112222122121211212221211211122221121111121211111111111111111111", "positions_angstrom": [[3.092, 1.121, 7.537], [2.828, 10.274, 13.837], [5.288, 6.072, 9.758], [5.658, 9.327, 10.682], [2.183, 6.984, 5.746], [3.866, 6.94, 7.787], [1.906, 2.385, 9.379], [1.587, 9.282, 14.264], [2.988, 10.414, 12.21], [9.058, 6.115, 8.455], [2.668, 9.52, 10.871], [5.565, 9.463, 7.379], [1.804, 0.98, 8.503], [3.148, 4.247, 15.573], [3.583, 2.873, 5.723], [0.832, 9.074, 6.385], [9.11, 3.894, 10.571], [8.568, 6.41, 6.945], [1.877, 10.313, 9.637], [7.041, 9.083, 7.941], [3.903, 4.361, 8.02], [4.156, 9.459, 14.37], [1.005, 6.893, 8.058], [4.42, 4.039, 6.506], [9.868, 6.897, 6.056], [5.928, 8.558, 12.085], [7.258, 1.098, 11.416], [9.535, 0.22, 5.377], [8.294, 2.97, 8.006], [9.927, 8.368, 13.086], [4.113, 9.068, 10.239], [8.001, 0.454, 5.909], [0.483, 0.132, 6.111], [3.167, 1.306, 5.932], [6.786, 10.088, 5.171], [8.024, 4.979, 6.322], [5.785, 3.314, 12.962], [7.613, 5.958, 11.106], [9.111, 5.358, 11.35], [7.524, 7.674, 7.187], [7.779, 2.079, 5.731], [0.487, 0.898, 7.558], [6.809, 8.936, 9.545], [10.245, 6.367, 10.605], [7.997, 10.326, 7.438], [5.934, 3.531, 6.713], [3.774, 6.914, 6.142], [8.072, 3.119, 9.583], [1.746, 3.902, 10.012], [1.599, 8.393, 11.31], [7.532, 3.424, 6.654], [5.528, 4.577, 11.974], [3.947, 5.738, 8.893], [5.308, 9.598, 5.782], [4.627, 8.132, 5.431], [0.841, 7.464, 6.534], [4.285, 0.281, 5.365], [8.107, 1.596, 10.13], [5.836, 0.449, 10.955], [0.151, 0.313, 12.696], [0.018, 9.691, 13.94], [4.343, 5.45, 5.678], [0.068, 5.981, 9.018], [6.259, 5.162, 10.67], [6.653, 3.868, 9.758], [4.526, 2.31, 13.074], [2.802, 5.25, 9.956], [0.615, 4.486, 8.953], [8.09, 10.424, 12.126], [1.712, 0.873, 5.3], [2.099, 5.094, 16.47], [9.649, 5.152, 12.815], [3.728, 3.089, 21.822], [8.17, 9.989, 19.529], [6.299, 3.078, 18.692], [8.928, 8.336, 23.776], [1.312, 3.115, 19.162], [10.225, 3.084, 23.405], [2.314, 8.337, 22.304], [4.977, 3.085, 23.406], [6.449, 10.085, 22.014], [6.018, 1.028, 17.953], [6.209, 9.779, 19.286], [8.977, 6.584, 21.819], [2.92, 6.516, 19.468], [8.928, 1.338, 23.776], [10.225, 6.584, 23.404], [10.226, 10.084, 23.405], [7.562, 1.335, 22.301], [1.078, 10.287, 19.518], [2.427, 8.56, 20.262], [4.42, 3.264, 19.738], [4.859, 9.975, 17.252], [8.977, 10.084, 21.819], [3.679, 8.338, 23.78], [9.806, 4.569, 16.106], [5.421, 2.009, 16.304], [3.679, 4.842, 23.78], [2.313, 4.838, 22.305], [6.275, 6.659, 19.409], [2.518, 10.073, 18.284], [0.869, 4.835, 23.827], [3.679, 1.338, 23.779], [8.929, 4.836, 23.777], [1.2, 6.587, 22.016], [5.854, 3.833, 14.48], [8.979, 3.085, 21.818], [6.122, 8.334, 23.824], [2.092, 1.437, 20.283], [6.45, 3.084, 22.016], [0.974, 6.721, 19.255], [4.976, 10.084, 23.406], [4.057, 2.594, 15.012], [9.963, 9.219, 19.094], [6.121, 1.335, 23.827], [6.432, 6.7, 17.438], [1.2, 3.085, 22.017], [1.2, 10.087, 22.016], [7.563, 4.835, 22.301], [7.912, 0.411, 17.708], [2.312, 1.336, 22.305], [9.691, 6.302, 19.705], [9.117, 6.176, 17.86], [7.562, 8.336, 22.301], [4.113, 9.769, 19.513], [0.097, 1.514, 18.712], [7.789, 7.942, 20.119], [3.728, 10.086, 21.821], [4.976, 6.584, 23.405], [6.449, 6.584, 22.014], [3.728, 6.588, 21.82], [8.65, 3.393, 17.421], [2.682, 1.165, 14.635], [0.871, 8.335, 23.828], [8.22, 5.612, 15.444], [4.744, 1.234, 19.587], [8.334, 3.234, 19.401], [7.632, 5.05, 20.108], [10.132, 4.284, 19.704], [0.871, 1.334, 23.829], [1.033, 4.132, 17.329], [6.121, 4.834, 23.827], [4.582, 7.776, 19.183], [1.367, 3.84, 11.551], [2.436, 4.632, 20.225], [9.957, 9.401, 11.223], [4.508, 8.21, 16.299], [6.548, 4.271, 16.545], [10.369, 2.825, 12.816], [6.282, 9.74, 13.765], [6.35, 8.154, 15.144], [7.87, 1.399, 20.202], [0.98, 5.755, 15.439], [7.063, 2.403, 12.399], [0.942, 6.526, 12.924], [3.155, 3.044, 18.321], [9.636, 10.071, 15.179], [9.664, 1.304, 16.558], [4.872, 5.258, 19.599], [9.98, 2.999, 15.016], [2.917, 6.092, 17.464], [8.2, 7.471, 16.36]]}, "structure_after_r2SCAN": {"cell_angstrom": [10.5, 10.5, 29.0], "elements": "O Si O Si O O O O O O Si O Si O O O O Si O Si O O O Si O O Si O O O O Si Si Si O O Si O Si O O O O O O O Si Si Si O Si O Si Si O Si O O O O Si O Si Si O O O O O O Si O O Hf O O Hf Hf Hf Hf O Hf O O Hf O Hf Hf Hf Hf O Hf O O O Hf O O Hf Hf O O O O O O O O O O O Hf Hf O O O O O Hf O Hf Hf O Hf Hf O O O Hf O O O O O O O Hf O O O O O O O O Bi Bi Ca Ca Bi O O O O Ca O O Ca O O O Bi", "tags": "011100111010010010100100011001100000111000110001110100000111101111111011211212222112122221111221122112222122121211212221211211122221121111121211111111111111111111", "positions_angstrom": [[3.092, 1.121, 7.537], [2.818, 9.931, 13.715], [5.295, 6.033, 9.755], [5.618, 9.186, 10.616], [2.183, 6.984, 5.746], [3.866, 6.94, 7.787], [1.897, 2.362, 9.408], [1.586, 8.914, 14.095], [2.977, 10.153, 12.105], [9.058, 6.115, 8.455], [2.648, 9.35, 10.725], [5.565, 9.463, 7.379], [1.804, 0.98, 8.503], [3.068, 3.918, 15.347], [3.583, 2.873, 5.723], [0.832, 9.074, 6.385], [9.093, 3.75, 10.539], [8.568, 6.41, 6.945], [1.885, 10.268, 9.571], [7.041, 9.083, 7.941], [3.903, 4.361, 8.02], [4.155, 9.118, 14.208], [1.005, 6.893, 8.058], [4.42, 4.039, 6.506], [9.868, 6.897, 6.056], [5.893, 8.377, 11.983], [7.188, 0.95, 11.353], [9.535, 0.22, 5.377], [8.294, 2.97, 8.006], [9.918, 8.066, 12.892], [4.098, 8.903, 10.099], [8.001, 0.454, 5.909], [0.483, 0.132, 6.111], [3.167, 1.306, 5.932], [6.786, 10.088, 5.171], [8.024, 4.979, 6.322], [5.66, 3.15, 12.856], [7.598, 5.817, 11.128], [9.086, 5.198, 11.348], [7.524, 7.674, 7.187], [7.779, 2.079, 5.731], [0.487, 0.898, 7.558], [6.829, 8.861, 9.523], [10.213, 6.229, 10.605], [7.997, 10.326, 7.438], [5.934, 3.531, 6.713], [3.774, 6.914, 6.142], [8.008, 3.018, 9.573], [1.753, 3.899, 9.992], [1.561, 8.21, 11.057], [7.532, 3.424, 6.654], [5.44, 4.474, 11.932], [3.947, 5.738, 8.893], [5.308, 9.598, 5.782], [4.627, 8.132, 5.431], [0.841, 7.464, 6.534], [4.285, 0.281, 5.365], [7.998, 1.478, 10.049], [5.761, 0.3, 10.907], [0.153, 0.014, 12.576], [0.021, 9.349, 13.779], [4.343, 5.45, 5.678], [0.066, 5.95, 9.006], [6.224, 5.075, 10.668], [6.609, 3.797, 9.736], [4.385, 2.16, 12.906], [2.796, 5.254, 9.948], [0.637, 4.462, 8.906], [8.061, 10.295, 12.039], [1.712, 0.873, 5.3], [2.048, 4.775, 16.253], [9.65, 4.93, 12.789], [3.725, 2.677, 21.554], [8.166, 9.586, 19.264], [6.29, 2.673, 18.438], [8.926, 7.924, 23.509], [1.293, 2.724, 18.886], [10.223, 2.672, 23.137], [2.311, 7.925, 22.036], [4.975, 2.673, 23.138], [6.446, 9.673, 21.746], [6.019, 0.635, 17.707], [6.21, 9.392, 19.044], [8.975, 6.172, 21.551], [2.913, 6.121, 19.23], [8.926, 0.926, 23.508], [10.222, 6.172, 23.136], [10.224, 9.672, 23.138], [7.56, 0.923, 22.033], [1.063, 9.882, 19.235], [2.406, 8.162, 19.992], [4.387, 2.861, 19.468], [4.835, 9.554, 17.046], [8.975, 9.672, 21.551], [3.677, 7.926, 23.512], [9.77, 4.246, 15.855], [5.434, 1.556, 16.027], [3.676, 4.43, 23.513], [2.31, 4.426, 22.037], [6.263, 6.264, 19.185], [2.488, 9.661, 17.999], [0.867, 4.423, 23.559], [3.676, 0.926, 23.511], [8.926, 4.425, 23.51], [1.198, 6.175, 21.748], [5.744, 3.59, 14.391], [8.976, 2.673, 21.55], [6.119, 7.922, 23.557], [2.088, 1.033, 20.004], [6.448, 2.672, 21.748], [0.968, 6.292, 19.033], [4.974, 9.672, 23.138], [3.998, 2.261, 14.876], [9.952, 8.811, 18.8], [6.118, 0.923, 23.56], [6.419, 6.354, 17.208], [1.197, 2.673, 21.75], [1.197, 9.675, 21.749], [7.561, 4.423, 22.033], [7.909, 0.021, 17.448], [2.31, 0.924, 22.037], [9.677, 5.9, 19.448], [9.128, 5.793, 17.592], [7.56, 7.924, 22.034], [4.092, 9.383, 19.246], [0.071, 1.14, 18.447], [7.798, 7.535, 19.853], [3.725, 9.674, 21.553], [4.974, 6.172, 23.137], [6.446, 6.173, 21.746], [3.726, 6.176, 21.553], [8.637, 3.042, 17.168], [2.656, 0.809, 14.526], [0.868, 7.923, 23.561], [8.166, 5.277, 15.22], [4.722, 0.837, 19.316], [8.329, 2.825, 19.148], [7.63, 4.646, 19.841], [10.122, 3.88, 19.451], [0.868, 0.922, 23.561], [0.995, 3.802, 17.098], [6.118, 4.422, 23.559], [4.589, 7.387, 18.989], [1.375, 3.884, 11.537], [2.449, 4.209, 19.953], [9.923, 9.149, 11.079], [4.528, 7.789, 16.08], [6.546, 3.953, 16.395], [10.406, 2.578, 12.641], [6.273, 9.519, 13.686], [6.374, 7.849, 14.937], [7.86, 0.994, 19.938], [0.94, 5.451, 15.231], [6.95, 2.265, 12.301], [1.039, 6.163, 12.74], [3.147, 2.65, 18.022], [9.63, 9.681, 15.023], [9.635, 0.971, 16.315], [4.869, 4.849, 19.297], [9.969, 2.662, 14.781], [2.905, 5.758, 17.224], [8.2, 7.138, 16.14]]}, "run_times": ["melt and quench of 2 cells with the learned potential PET-MAD, 64 runs (162 atoms): 3,067 to 6,773 s each on 4 vCPUs (AMD EPYC, Intel Xeon).", "r²SCAN relaxation, 128 runs (162 atoms): 112 to 903 s each on 16 vCPUs (AMD EPYC, Intel Xeon).", "HSE06 single point, 4 runs (162 atoms): 463 to 796 s each on 16 vCPUs (AMD EPYC)."]}